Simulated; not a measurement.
{"formula": "Rb4OBr2", "space_group": "I4/mmm", "property": "Seebeck coefficient against doping and temperature", "of": {"carriers": "holes"}, "method": {"name": "Boltzmann equation at a constant relaxation time, on r²SCAN's bands with spin–orbit coupling and without rVV10", "program": "The DFT code and BoltzTraP2 26.3.1", "known_error": "In our tests on 18 doped crystals with gaps under 1 eV in r²SCAN, it missed 76 measured coefficients by 24 μV/K in the median, and nine in ten by under 100. Our checks add no k-points between the lines that a note describes, so a value can occasionally be off by several times what they show, above all where many bands cross near an edge, as in a supercell."}, "notes": ["Each mass is that of one parabolic band with as many holes and the same conductivity or Seebeck coefficient. Those are of the holes alone, and count the undoped crystal's own among them.", "While one sign of carrier conducts, the coefficient depends on how the relaxation time changes with energy, and not on its length. The second set of values has scattering in proportion to the density of states, which in doped crystals missed measurements by more, nearly always falling short, and sometimes had the wrong sign.", "Doping only moves the Fermi level in the static crystal's bands, which is crude at 10²¹ per cm³. Phonon drag and polarons are left out, and whether the crystal can be so doped or so heated isn't calculated."], "caution": "Some of these results are doubtful; see the notes after them.", "structure": {"cell": {"a": 5.376, "c": 17.127}, "sites": [["Rb", "4c", 0, 0.5, 0], ["Rb", "4e", 0, 0, 0.1555], ["O", "2a", 0, 0, 0], ["Br", "4e", 0, 0, 0.3584]], "relaxed_in": "r²SCAN+rVV10", "starting_structure": "a measured one from the Crystallography Open Database"}, "values": {"net_doping_per_cm3": [1e+18, 1e+19, 1e+20, 1e+21], "seebeck_coefficient_microvolt_per_K": {"300 K": [699, 500, 303, 116], "600 K": [758, 561, 363, 165], "900 K": [179, 572, 389, 188]}, "seebeck_coefficient_with_scattering_by_density_of_states_microvolt_per_K": {"300 K": [681, 483, 286, 111], "600 K": [710, 570, 374, 186], "900 K": [-508, 323, 408, 214]}, "seebeck_coefficient_by_axis_microvolt_per_K": {"a": {"300 K": [699, 501, 303, 116], "600 K": [758, 561, 363, 165], "900 K": [294, 576, 389, 188]}, "c": {"300 K": [null, null, null, null], "600 K": [null, null, null, null], "900 K": [-630, null, null, null]}}, "conductivity_over_relaxation_time_1e18_per_ohm_m_s": {"300 K": [0.019, 0.19, 1.9, 19], "600 K": [0.019, 0.19, 1.9, 18], "900 K": [0.039, 0.18, 1.8, 18]}, "conductivity_over_relaxation_time_by_axis_1e18_per_ohm_m_s": {"a": {"300 K": [0.029, 0.29, 2.9, 28], "600 K": [0.028, 0.28, 2.8, 27], "900 K": [0.051, 0.27, 2.7, 26]}, "c": {"300 K": [null, null, null, null], "600 K": [null, null, null, null], "900 K": [0.015, null, null, null]}}, "undoped_seebeck_coefficient_microvolt_per_K": {"600 K": -388, "900 K": -256}, "undoped_seebeck_coefficient_with_scattering_by_density_of_states_microvolt_per_K": {"600 K": -753, "900 K": -502}, "undoped_seebeck_coefficient_by_axis_microvolt_per_K": {"a": {"600 K": -257, "900 K": -163}, "c": {"600 K": -816, "900 K": -566}}, "undoped_conductivity_over_relaxation_time_1e18_per_ohm_m_s": {"600 K": 0.0014, "900 K": 0.046}, "undoped_conductivity_over_relaxation_time_by_axis_1e18_per_ohm_m_s": {"a": {"600 K": 0.0016, "900 K": 0.053}, "c": {"600 K": 0.001, "900 K": 0.032}}, "undoped_carriers_of_each_sign_per_cm3": {"600 K": 1.7e+16, "900 K": 5.7e+17}, "fermi_level_below_the_valence_band_top_eV": {"300 K": [-0.15, -0.09, -0.03, 0.06], "600 K": [-0.35, -0.23, -0.1, 0.04], "900 K": [-0.54, -0.38, -0.19, 0.01]}, "conductivity_mass_in_electron_masses": {"300 K": [1.5, 1.5, 1.5, 1.5], "600 K": [1.5, 1.5, 1.5, 1.6], "900 K": [1.6, 1.6, 1.6, 1.6]}, "seebeck_mass_in_electron_masses": {"300 K": [4.9, 4.9, 4.8, 4.3], "600 K": [3.9, 3.9, 3.9, 3.5], "900 K": [3.2, 3.2, 3.2, 2.9]}, "highest_power_factor_over_relaxation_time_1e10_W_per_m_K2_s": {"300 K": 27, "600 K": 50, "900 K": 62}, "doping_at_that_power_factor_per_cm3": {"300 K": 6e+20, "600 K": 9e+20, "900 K": 1e+21}, "seebeck_coefficient_at_that_power_factor_microvolt_per_K": {"300 K": 159, "600 K": 175, "900 K": 188}, "gap_of_these_bands_eV": 0.92}, "ground_state": {"method": "r²SCAN+rVV10", "program": "dft", "energy_above_hull_meV_per_atom": 17, "magnetic_order": "none"}, "notes_on_the_results": {"notes": ["The undoped crystal's own electrons and holes change the coefficient by 10 μV/K or more up to 10¹⁹ per cm³ at 900 K, and the second set's often at heavier doping and lower temperature too. Those values hang on the gap, and on giving electrons and holes the same relaxation time. r²SCAN usually makes a gap too narrow. HSE06 gives these bands a gap of 1.70 eV.", "The bands have a gap of 0.92 eV, against a gap of 0.92 eV without spin–orbit coupling. Without spin–orbit coupling the ground state has a narrower gap, of 0.80 eV, but these bands' own was kept.", "Within 0.3 eV of their top, the valence bands have maxima at Γ (one valley, shared by 2 bands).", "The sums count the calculated bands' states within 1.2 eV of the band edges, with BoltzTraP2's limit on the Fermi function's argument (fd._FD_XMAX) set to 60. For the second set, our script finds the mean squared velocity at each energy in bins of 0.005 meV, on up to eight randomly shifted k-meshes.", "BoltzTraP2 interpolated the bands from 259 k-points that symmetry leaves distinct, and misses further points near the edges by about 1 meV. The crystal's lattice planes lie up to 8.6 Å apart, so each k-point near a band edge was put on a line of 12 across the zone, at right angles to those planes. As a check, the sums were repeated with lines of half as many, and with a Fourier series that is smoother from one line to the next, each time with other random shifts. That changes the given tables of Seebeck coefficients and conductivities by 4% or less, with a coefficient's size taken as at least 86 μV/K and at most 500. Any that it changes by over 5%, or doesn't give, is null, as is an axis's coefficient wherever its conductivity is. So is any mass or power factor that rests on one, or itself changes by over 10%, or whose best doping isn't settled.", "The undoped values hang on the gap, and the coefficient above all on the assumption that electrons and holes have the same relaxation time. At 600 K they hold only for a perfect crystal, since a real one's defects can outnumber so few carriers. At 300 K so few carriers cross the gap that they aren't given.", "The values without an axis are for grains of all orientations side by side. It can conduct under 5% as well along c as it does at best, so the coefficient there is of little use, and a few carriers of the other sign can set it.", "The highest power factor is sought among the dopings of 10¹⁷ to 10²¹ per cm³ that give the coefficient the carriers' own sign, and leave the Fermi level within 0.5 eV of the gap. At 900 K it is still rising at one of those limits.", "The remaining notes are on the crystal's structure and ground state.", "At its size, the gap in r²SCAN+rVV10 is typically 20 to 40% too narrow, by our tests, and can be under half the real one."]}, "run_times": {"this_property": ["r²SCAN single point, 2 runs (7 atoms): 6 s (36 k-points) and 8 s (147 k-points) on 4 vCPUs (AMD EPYC).", "r²SCAN single point with band energies, 2 runs (7 atoms, 100 k-points): 8 s (bands at 3 k-points) and 12 s (bands at 60 k-points) on 4 vCPUs (AMD EPYC).", "r²SCAN+SOC single point with band energies, 3 runs (7 atoms, 72 k-points): from 7 s (bands at 20 k-points) to 17 s (bands at 102 k-points) on 16 vCPUs (AMD EPYC), summing to 36 s.", "r²SCAN+SOC single point with band energies (7 atoms, 72 k-points, bands at 94 k-points): 95 s on 4 vCPUs (Intel Xeon).", "BoltzTraP2, band interpolation and Boltzmann transport, 3 runs (7 atoms, 4 bands): from 7 s (195 irreducible k-points) to 9 s (259 irreducible k-points) on 4 vCPUs (AMD EPYC), summing to 24 s.", "BoltzTraP2, band interpolation and search for valleys (7 atoms, 4 bands, 171 irreducible k-points): 2 s on 4 vCPUs (Intel Xeon).", "Together these used 20 vCPU-minutes."]}}